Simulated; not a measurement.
{"formula": "Ni5SiSb", "space_group": "P4/mmm", "property": "Mössbauer parameters", "of": {"nucleus": "121Sb"}, "method": {"name": "r²SCAN", "program": "dft", "known_error": "In our tests its isomer shifts missed 16 measured ones by 0.5 mm/s on average, and its quadrupole couplings missed 83 measured ones of various elements, three of them Sb's, by 10% in the median."}, "notes": ["The parameters are for atoms at rest. Velocities are for the γ ray of 37.13 keV. The coupling is eQVzz, for the ground level's tabulated quadrupole moment Q of −543 mb (Stone, IAEA, INDC(NDS)-0833, 2021).", "The isomer shift is against InSb, from the density at the nucleus by a straight line that is fitted to the measured shifts of 16 sites. In our tests that line put InSb itself at +0.47 mm/s, and not at zero. How well it ranks similar crystals hasn't been tested.", "Spin–orbit coupling is left out, which can move the gradients at and beside Sb. In our tests it moved some heavy elements' by next to nothing, and Bi's in Bi₂Se₃ by over half."], "caution": "Some of these results are doubtful; see the notes after them.", "structure": {"cell": {"a": 3.714, "c": 6.265}, "sites": [["Ni", "1a", 0, 0, 0], ["Ni", "4i", 0, 0.5, 0.2908], ["Si", "1b", 0, 0, 0.5], ["Sb", "1c", 0.5, 0.5, 0]], "relaxed_in": "r²SCAN", "starting_structure": "a calculated one from the Alexandria database"}, "values": {"sites": {"Sb": {"isomer_shift_mm_per_s": 3.36, "quadrupole_coupling_mm_per_s": 0.02}}}, "ground_state": {"method": "r²SCAN", "program": "dft", "energy_above_hull_meV_per_atom": 60, "magnetic_order": "none"}, "notes_on_the_results": {"notes": ["At Sb, a coarser mesh of k-points changes the quadrupole coupling by 0.01 mm/s.", "So its gradient, in 10²¹ V/m², isn't given as a value: Vzz = −0.048 along c and η = 0.", "By Löwdin's projections, Sb's valence shell holds 1.58 s and 3.69 p electrons, of which the p orbital along the axis of Vzz holds 1.24 electrons, and the two across it 1.23 each on average. These counts move charge from anions to cations, so they compare only between sites with like neighbours, and to about 0.03 electron. In our tests an imbalance of under 0.2 electron followed the gradient poorly. In a few test crystals an s electron was worth about −19 mm/s of shift, and a p electron +1."]}, "run_times": {"this_property": ["r²SCAN single point with electric field gradients (7 atoms, 4,356 k-points): 16 s on 16 vCPUs (AMD EPYC).", "r²SCAN single point with electric field gradients (7 atoms, 2,016 k-points): 26 s on 4 vCPUs (AMD EPYC).", "r²SCAN single point (7 atoms, 980 k-points): 25 s on 4 vCPUs (AMD EPYC).", "Together these used 7.7 vCPU-minutes."]}}